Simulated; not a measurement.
{"formula": "CuMg14NiO16", "space_group": "P4/mmm", "property": "refractive index and optical absorption", "method": {"name": "r²SCAN+U by independent particles, moved to HSE06's gap, without excitons, local fields, phonons or spin–orbit coupling", "program": "dft", "known_error": "We have no test on magnets, and in our tests on 54 other crystals with direct gaps over 1.2 eV, it missed the refractive index measured below the gap by 3% on average."}, "notes": ["HSE06 can hold up moments and open a false gap in a compound that is really a metal, as many with one d electron or a mixed valence are.", "The onsets share the error of HSE06's gap. In our tests on 44 magnetic insulators of 3d metals, HSE06 missed the measured gap, mostly an edge of absorption, by 0.7 eV on average, and was usually too wide.", "The remaining notes are on the crystal's structure and ground state.", "r²SCAN binds monovalent Cu in oxides too weakly against divalent Cu and the metal, by about 0.1 eV for each Cu atom in our test against measurement. So it makes Cu₂O unstable against CuO and Cu, though the real one is stable.", "r²SCAN+U can choose the wrong magnetic order, or give one to a crystal that really has none."], "caution": "Some of these results are doubtful; see the notes after them.", "structure": {"cell": {"a": 8.416, "c": 4.196}, "sites": [["Cu", "1a", 0, 0, 0], ["Mg", "2f", 0, 0.5, 0], ["Mg", "4j", 0.25, 0.25, 0], ["Mg", "4m", 0.2496, 0, 0.5], ["Mg", "4o", 0.251, 0.5, 0.5], ["Ni", "1c", 0.5, 0.5, 0], ["O", "1b", 0, 0, 0.5], ["O", "1d", 0.5, 0.5, 0.5], ["O", "2e", 0, 0.5, 0.5], ["O", "4k", 0.2498, 0.2498, 0.5], ["O", "4l", 0.2527, 0, 0], ["O", "4n", 0.2491, 0.5, 0]], "relaxed_in": "r²SCAN+U (U = 2.4 eV on Ni)", "starting_structure": "a calculated one from the Materials Project"}, "values": {"refractive_index_at_long_wavelengths": 1.75, "electronic_permittivity": 3.06, "refractive_index_at_589_nm": 1.8, "refractive_index_at_589_nm_by_polarisation": {"across c": 1.72, "along c": 1.95}, "birefringence_at_long_wavelengths": 0.16, "birefringence_at_589_nm": 0.248, "abbe_number": 14, "onset_of_direct_absorption_at_1_per_μm_eV": 3.1, "onset_above_band_gap_eV": 0.08, "onset_of_direct_absorption_at_10_per_μm_eV": 3.1, "direct_absorption_at_589_nm_per_μm": 0, "efficiency_of_an_ideal_solar_cell_0.5_μm_thick_by_direct_absorption_percent": 1.9}, "ground_state": {"method": "r²SCAN+U", "program": "dft", "energy_above_hull_meV_per_atom": 17, "magnetic_order": "antiferromagnetic"}, "notes_on_the_results": {"notes": ["Every transition is moved up by 2.41 eV, which makes the least direct gap 3.10 eV, as in HSE06. The band gap in HSE06 is 3.02 eV, and without phonons nothing is absorbed between the two. The calculated cell, of 64 atoms, is nearly 32 copies of a smaller one, whose bands it folds together, so the least direct gap here may be an indirect gap of that smaller cell.", "The transition across r²SCAN+U's least direct gap is weak: its Kane energy 2|p|²/m is 0.06 eV, as a mean over polarisations (0.00 across c and 0.18 along c). No transition at that point up to 3.0 eV higher has a mean Kane energy of 1 eV. But absorption is strong just above that gap, so the transition across the least direct gap doesn't describe the edge.", "The polarisations' onsets lie close together: their spread, from where one reaches 1 per μm to where all do, is 0.02 eV.", "Up to 10 eV, the mean ε₂, smoothed by 0.1 eV, has peaks of 1.0 at 3.6 eV, 0.93 at 4.3 eV, 0.43 at 6.1 eV and 0.61 at 6.9 eV.", "Sunlight (AM1.5G) offers 1.8 mA/cm² above the band gap of 3.02 eV, of which a film 500 nm thick on a mirror, with no reflection at its front, absorbs 0.8 by direct transitions. With only the radiative loss of a perfect absorber with that gap, a film's efficiency would be 1.9%. That is as uncertain as the absorption near the edge.", "The shift exceeds the gap that it corrects, so the strength of the absorption near the edge is uncertain. Where that absorption is strong, the index is uncertain too, even at long wavelengths. In a magnet one shift for all transitions is crude, and those within an ion's own shell, which colour many such crystals, are missing. Its magnetic order, with its orbitals, has less symmetry than the given structure, and so adds to any difference between polarisations. Domains, or warmth, would average that part out.", "The order of its spins splits polarisations that the given structure makes alike, so the spread of the onsets is unsure, and the birefringence may owe something to that order.", "The remaining notes are on the crystal's structure and ground state.", "A distortion to a lower symmetry strains the crystal by up to 0.8% and shifts atoms by up to 0.07 Å, which is averaged out in the structure that is given.", "The crystal has moments on Cu, which has no U, and in our tests on such compounds the gap in r²SCAN+U was typically a third of HSE06's."]}, "run_times": {"this_property": ["HSE06 single point with band energies (64 atoms, 8 k-points, bands at 6 k-points, spin-polarised): 74 s on 32 vCPUs (AMD EPYC).", "r²SCAN+U single point with independent-particle optics (64 atoms, 96 k-points, 48-point k-mesh for the optics, 431 bands, k·p interpolation between the k-points, spin-polarised): 3.2 min on 16 vCPUs (AMD EPYC).", "r²SCAN+U single point with independent-particle optics (64 atoms, 96 k-points, 1 k-point for the optics, 86 empty bands, spin-polarised): 2.1 min on 16 vCPUs (AMD EPYC).", "Together these used 2.1 vCPU-hours."]}}